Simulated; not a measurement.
{"material": "amorphous SiO₂/largely crystalline HfO₂ with an oxide layer of Be", "family": "dipole layers between amorphous silica and largely crystalline hafnia", "design": {"dopant": "Be", "codopant": null, "share": 50}, "added_cations_1e14_per_cm2": {"Be": 7.26}, "method": "Learned potentials made this structure. NEP89 quenched the two films, and PET-MAD relaxed them, and then, with every mass set to 25 u, melted the middle of the stack at 5000 K, held it at 3200 K for 4.5 ps, cooled it to 1400 K in 9 ps and then to 100 K, and relaxed it. r²SCAN at 500 eV (PAW, Γ point, dipole correction) then relaxed it for up to 12 steps, towards 0.12 eV/Å. Atoms tagged 0 stayed where the potentials put them, and those tagged 2 moved as one body. The undoped stacks' and crystalline oxides' values were calculated beforehand in the DFT code, with the same PAW files. A threshold shift is the vacuum step of a blank, which is the same stack with a layer of HfO₂, less this stack's.", "check_against_measurements": "This method missed its check: for six elements, differences between mean shifts were 0.32 V off, where 0.25 was allowed and predicting no change gives 0.44. That supports a large change's direction, and not its size. The other quantities are unchecked. No measured shift was compared for Be.", "limits": "There is no silicon channel, gate metal or fixed charge, and the layer was put at the interface by hand. The potentials have no explicit long-range electrostatics. PET-MAD's energies favour large dipoles more than r²SCAN's do, so it probably exaggerates differences between layers. The slab's free faces can set its gap. The melt's height is fixed by an assumed volume for each oxide, which the added thickness mostly repeats.", "note": "This is one small glass. Its step scatters from glass to glass by 0.6 to 1.2 V, depending on the layer, so only the mean of many is a prediction. A state's shares are as the DFT code divides it among the atoms, and another division would give other shares.", "zero_of_the_shifts": "The blank only adds HfO₂ to HfO₂, which should shift nothing, yet its vacuum step lies 0.26 ± 0.05 V from that of the stack with no layer, for an unknown cause. So the zero of these shifts is unsure by about that much, and those from the blank were mostly more negative than the measured ones.", "threshold_shift_of_all_cells_V": {"mean": 0.151, "standard_error": 0.078, "cells": 127, "mean_from_the_stack_with_no_layer": 0.411}, "r2SCAN": {"vacuum_step_hafnia_less_silica_eV": -3.721, "slab_gap_eV": 1.656, "highest_filled_state_shares": {"O": 0.93, "Si": 0.07, "Hf": 0.0, "Be": 0.0}, "lowest_empty_state_shares": {"O": 0.39, "Si": 0.0, "Hf": 0.61, "Be": 0.0}, "threshold_shift_V": 2.333, "largest_force_left_eV_per_angstrom": 0.102, "dopants": {"Be": {"effective_coordination_number": 3.0, "oxygen_bond_angstrom": 1.565, "share_of_its_oxygens_on_Si": 0.4, "share_of_its_oxygens_on_Hf": 0.7}}, "Si_O_Si_bridges": 40, "oxygens_on_one_Si": 15, "O_O_bonds": 0}, "structure_from_the_learned_potentials": {"cell_angstrom": [10.5, 10.5, 28.0], "elements": "O O O Si O O Si Si O O O O O O Si O O Si Si O O O Si O O Si Si Si Si O O O Si Si O O O O O O O O O Si O Si O O O O O O Si Si Si O Si O Si O Si O O Si O Si Si O O O O O O O Hf O O O Hf O O O Hf O O O O Hf Hf Hf O Hf Hf Hf O Hf Hf O Hf O Hf Hf O O O Hf Hf O O O O O Hf O O O Hf O O O Hf Hf O Hf O Hf Hf O O O O O O O O O Hf O O O O O O O O O Be O Be Be O Be O Be Be Be O Be O O", "tags": "0010101110110011100001100000111101010111100011001100110001111111000011002121222112111212221121211121112122122111121222122221211111122211222212121111111111111111", "positions_angstrom": [[1.993, 1.491, 9.058], [4.124, 2.274, 7.661], [1.153, 6.893, 15.688], [9.264, 4.665, 6.137], [8.701, 8.977, 10.171], [5.684, 2.677, 5.63], [5.556, 9.036, 9.059], [3.669, 2.929, 11.54], [10.015, 1.824, 11.883], [8.797, 4.752, 7.691], [5.216, 7.77, 12.274], [0.575, 5.89, 10.06], [2.145, 7.383, 8.121], [10.11, 0.345, 8.813], [6.446, 3.891, 11.261], [1.197, 7.061, 12.344], [3.282, 3.44, 10.034], [0.971, 0.713, 8.051], [4.201, 2.12, 6.055], [4.209, 0.537, 5.693], [8.827, 8.846, 6.146], [3.113, 1.451, 11.898], [8.69, 10.382, 9.406], [0.707, 1.694, 6.768], [6.186, 9.282, 6.126], [2.077, 8.446, 6.888], [9.853, 7.606, 6.456], [4.667, 9.713, 6.514], [8.275, 10.464, 15.316], [2.802, 0.521, 14.378], [6.033, 5.135, 12.172], [6.718, 4.342, 9.689], [0.854, 7.152, 9.086], [8.826, 2.32, 10.978], [7.365, 2.613, 7.76], [5.282, 2.79, 11.416], [4.688, 10.034, 8.102], [4.912, 10.261, 12.897], [3.183, 8.523, 15.44], [1.039, 8.421, 10.147], [2.403, 9.464, 12.258], [10.065, 7.369, 8.083], [2.804, 2.816, 5.482], [7.881, 3.848, 8.678], [5.708, 9.72, 10.492], [8.834, 8.521, 11.713], [1.689, 9.894, 7.493], [1.978, 3.761, 7.759], [9.153, 6.917, 11.673], [3.195, 3.954, 12.671], [3.549, 8.567, 6.213], [7.71, 10.076, 8.15], [3.308, 0.186, 12.888], [0.072, 6.055, 11.638], [2.926, 2.761, 8.628], [8.186, 3.61, 5.464], [1.425, 3.113, 6.374], [5.845, 7.59, 8.707], [1.147, 8.601, 11.766], [10.206, 9.207, 12.306], [5.834, 9.228, 12.044], [7.774, 3.191, 11.88], [6.818, 0.632, 15.618], [2.757, 6.992, 15.337], [9.304, 6.249, 5.72], [7.235, 2.443, 6.138], [7.643, 9.903, 6.539], [7.726, 0.898, 5.848], [8.055, 1.004, 10.356], [0.029, 4.686, 12.415], [0.268, 4.088, 5.803], [0.856, 7.983, 5.905], [8.292, 4.883, 22.484], [9.39, 6.476, 16.815], [1.748, 3.13, 22.108], [5.828, 7.936, 15.176], [8.29, 1.384, 22.48], [0.276, 10.131, 20.722], [9.663, 8.38, 21.009], [4.172, 1.341, 18.893], [6.243, 9.73, 17.803], [0.274, 3.132, 20.721], [5.582, 6.377, 13.562], [1.714, 1.323, 18.706], [1.136, 7.806, 18.217], [2.999, 10.138, 20.525], [3.438, 6.166, 14.119], [1.748, 10.131, 22.11], [1.749, 6.63, 22.104], [6.999, 6.63, 22.112], [1.675, 4.443, 14.896], [2.941, 3.119, 18.214], [4.414, 8.383, 21.006], [4.89, 8.47, 16.892], [3.043, 8.383, 22.476], [7.986, 10.329, 18.483], [8.111, 6.455, 18.375], [7.59, 6.621, 14.014], [6.995, 3.13, 22.108], [7.449, 9.065, 12.45], [8.475, 3.14, 18.441], [0.192, 4.918, 16.233], [0.6, 1.382, 22.536], [4.605, 3.09, 16.942], [3.043, 4.88, 22.474], [9.662, 1.381, 21.009], [0.451, 1.27, 17.171], [5.851, 8.385, 22.536], [5.524, 3.13, 20.718], [7.022, 1.674, 18.251], [9.396, 4.921, 18.963], [1.948, 2.412, 16.444], [5.443, 1.161, 17.008], [3.001, 6.632, 20.52], [9.147, 0.111, 16.8], [5.527, 6.633, 20.722], [4.41, 1.38, 21.008], [0.602, 4.884, 22.534], [3.697, 6.439, 16.665], [8.25, 10.131, 20.525], [6.998, 10.131, 22.108], [9.66, 4.881, 21.009], [8.293, 8.381, 22.482], [5.449, 5.038, 16.996], [0.602, 8.378, 22.535], [2.641, 6.57, 18.517], [10.412, 8.354, 16.8], [9.082, 0.612, 14.162], [6.29, 6.887, 17.634], [1.666, 4.786, 17.88], [7.1, 4.543, 17.992], [8.249, 6.631, 20.526], [0.277, 6.63, 20.714], [5.85, 4.881, 22.533], [9.514, 1.328, 18.92], [8.989, 8.442, 18.55], [4.414, 4.881, 21.004], [5.848, 1.38, 22.535], [2.996, 3.127, 20.521], [3.041, 1.383, 22.484], [4.111, 4.872, 18.828], [8.246, 3.135, 20.524], [4.01, 8.131, 18.767], [5.529, 10.132, 20.716], [0.343, 2.509, 14.194], [8.432, 8.814, 15.414], [10.213, 3.902, 13.659], [9.073, 3.254, 9.664], [2.719, 10.079, 15.616], [7.355, 7.86, 14.865], [1.125, 9.999, 16.373], [2.898, 0.41, 19.086], [9.286, 4.632, 14.793], [7.855, 5.268, 14.677], [1.616, 2.833, 14.943], [10.045, 1.466, 13.352], [9.883, 3.101, 17.005], [2.616, 4.852, 13.682], [6.32, 4.924, 15.244], [3.972, 10.364, 16.712]]}, "structure_after_r2SCAN": {"cell_angstrom": [10.5, 10.5, 28.0], "elements": "O O O Si O O Si Si O O O O O O Si O O Si Si O O O Si O O Si Si Si Si O O O Si Si O O O O O O O O O Si O Si O O O O O O Si Si Si O Si O Si O Si O O Si O Si Si O O O O O O O Hf O O O Hf O O O Hf O O O O Hf Hf Hf O Hf Hf Hf O Hf Hf O Hf O Hf Hf O O O Hf Hf O O O O O Hf O O O Hf O O O Hf Hf O Hf O Hf Hf O O O O O O O O O Hf O O O O O O O O O Be O Be Be O Be O Be Be Be O Be O O", "tags": "0010101110110011100001100000111101010111100011001100110001111111000011002121222112111212221121211121112122122111121222122221211111122211222212121111111111111111", "positions_angstrom": [[1.993, 1.491, 9.058], [4.124, 2.274, 7.661], [1.338, 6.957, 15.612], [9.264, 4.665, 6.137], [8.752, 8.989, 10.17], [5.684, 2.677, 5.63], [5.612, 9.062, 9.033], [3.728, 2.888, 11.506], [10.127, 1.875, 11.823], [8.797, 4.752, 7.691], [5.36, 7.794, 12.185], [0.612, 5.879, 10.048], [2.145, 7.383, 8.121], [10.11, 0.345, 8.813], [6.5, 3.848, 11.263], [1.266, 7.038, 12.34], [3.327, 3.432, 10.03], [0.971, 0.713, 8.051], [4.201, 2.12, 6.055], [4.209, 0.537, 5.693], [8.827, 8.846, 6.146], [3.175, 1.398, 11.815], [8.696, 10.39, 9.397], [0.707, 1.694, 6.768], [6.186, 9.282, 6.126], [2.077, 8.446, 6.888], [9.853, 7.606, 6.456], [4.667, 9.713, 6.514], [8.454, 10.499, 15.217], [2.916, 0.547, 14.311], [6.082, 5.081, 12.194], [6.739, 4.339, 9.712], [0.854, 7.152, 9.086], [8.887, 2.323, 10.956], [7.365, 2.613, 7.76], [5.34, 2.746, 11.421], [4.688, 10.034, 8.102], [5.008, 10.262, 12.865], [3.372, 8.57, 15.364], [1.067, 8.414, 10.154], [2.504, 9.411, 12.257], [10.065, 7.369, 8.083], [2.804, 2.816, 5.482], [7.881, 3.848, 8.678], [5.822, 9.776, 10.455], [8.926, 8.546, 11.699], [1.689, 9.894, 7.493], [1.978, 3.761, 7.759], [9.227, 6.941, 11.654], [3.253, 3.874, 12.678], [3.549, 8.567, 6.213], [7.71, 10.076, 8.15], [3.404, 0.166, 12.826], [0.125, 6.057, 11.612], [2.926, 2.761, 8.628], [8.186, 3.61, 5.464], [1.425, 3.113, 6.374], [5.942, 7.618, 8.723], [1.226, 8.58, 11.759], [10.301, 9.207, 12.316], [5.955, 9.272, 11.991], [7.837, 3.174, 11.889], [7.002, 0.678, 15.53], [2.934, 7.046, 15.244], [9.304, 6.249, 5.72], [7.235, 2.443, 6.138], [7.643, 9.903, 6.539], [7.726, 0.898, 5.848], [8.096, 1.0, 10.385], [0.072, 4.685, 12.372], [0.268, 4.088, 5.803], [0.856, 7.983, 5.905], [8.467, 4.947, 22.371], [9.571, 6.542, 16.716], [1.923, 3.194, 21.995], [6.014, 7.995, 15.095], [8.465, 1.448, 22.367], [0.451, 10.196, 20.61], [9.838, 8.445, 20.896], [4.366, 1.403, 18.798], [6.426, 9.794, 17.718], [0.449, 3.197, 20.608], [5.724, 6.427, 13.478], [1.905, 1.382, 18.596], [1.312, 7.855, 18.136], [3.174, 10.202, 20.412], [3.593, 6.207, 14.025], [1.924, 10.195, 21.998], [1.924, 6.694, 21.991], [7.174, 6.695, 21.999], [1.819, 4.52, 14.821], [3.123, 3.179, 18.089], [4.59, 8.447, 20.894], [5.086, 8.532, 16.795], [3.218, 8.447, 22.364], [8.182, 10.388, 18.36], [8.298, 6.519, 18.259], [7.75, 6.652, 13.927], [7.17, 3.194, 21.996], [7.553, 9.103, 12.467], [8.661, 3.198, 18.331], [0.35, 4.976, 16.138], [0.775, 1.446, 22.424], [4.802, 3.15, 16.853], [3.218, 4.944, 22.362], [9.837, 1.445, 20.896], [0.651, 1.333, 17.045], [6.026, 8.449, 22.424], [5.7, 3.194, 20.606], [7.216, 1.736, 18.139], [9.582, 4.982, 18.863], [2.155, 2.478, 16.332], [5.635, 1.221, 16.9], [3.176, 6.697, 20.408], [9.335, 0.178, 16.692], [5.702, 6.697, 20.609], [4.585, 1.444, 20.896], [0.777, 4.948, 22.421], [3.883, 6.482, 16.561], [8.425, 10.196, 20.413], [7.173, 10.195, 21.996], [9.836, 4.946, 20.896], [8.468, 8.445, 22.369], [5.64, 5.095, 16.906], [0.777, 8.443, 22.422], [2.822, 6.625, 18.404], [10.609, 8.406, 16.697], [9.268, 0.64, 14.075], [6.47, 6.947, 17.55], [1.853, 4.84, 17.785], [7.306, 4.607, 17.876], [8.424, 6.695, 20.413], [0.452, 6.695, 20.602], [6.025, 4.945, 22.421], [9.706, 1.383, 18.816], [9.187, 8.502, 18.471], [4.589, 4.945, 20.892], [6.024, 1.445, 22.422], [3.171, 3.191, 20.409], [3.216, 1.447, 22.372], [4.294, 4.932, 18.738], [8.422, 3.199, 20.412], [4.192, 8.185, 18.669], [5.704, 10.196, 20.603], [0.488, 2.542, 14.154], [8.604, 8.853, 15.343], [10.291, 3.894, 13.599], [9.087, 3.253, 9.645], [2.898, 10.119, 15.543], [7.532, 7.916, 14.741], [1.325, 10.04, 16.308], [3.094, 0.468, 18.953], [9.409, 4.641, 14.753], [7.998, 5.291, 14.575], [1.791, 2.908, 14.827], [10.219, 1.5, 13.271], [10.085, 3.159, 16.931], [2.756, 4.898, 13.602], [6.495, 4.96, 15.176], [4.153, 10.428, 16.632]]}, "run_times": ["melt and quench of 2 cells with the learned potential PET-MAD, 64 runs (160 atoms): 2,552 to 5,423 s each on 4 vCPUs (AMD EPYC, Intel Xeon).", "r²SCAN relaxation, 127 runs (160 atoms): 100 to 763 s each on 16 vCPUs (AMD EPYC, Intel Xeon).", "HSE06 single point, 4 runs (160 atoms): 381 to 795 s each on 16 vCPUs (AMD EPYC, Intel Xeon)."]}